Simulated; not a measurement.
{"formula": "Sr2CuPtO6", "space_group": "I4/m", "property": "relaxed structure and formation energy", "method": {"name": "r²SCAN", "program": "our DFT code", "known_error": "On oxides and halides in our tests, it missed measured formation enthalpies by 0.07 eV per atom and volumes by 1% on average. Its competing phases and elements may have used any of our builds. Put on one zero, their energies agreed within 0.13 meV per atom in nine of ten, but about one magnetic run in fifty ended in another state."}, "notes": ["A learned potential took the relaxation's first steps, and DFT finished it. No distortion of lower symmetry was looked for, except any that an order of spins or orbitals brings, so the crystal may be unstable against one.", "The values with spin–orbit coupling rest on a further run, with no atom moved and the spins started along c. All the others leave it out. In our tests on six compounds, our DFT code and VASP differed by 0.01 eV per atom on average in the coupling's effect on the formation energy.", "The hull is built from a list of measured and predicted phases of these elements, in the same method. Most of those were relaxed by a learned potential and then loosely by DFT, which in a few left the potential's cell as it was.", "In our tests the cohesive energies of 22 transition metals missed by 0.4 eV per atom on average, and a compound carries its elements' errors in proportion.", "The states at the Fermi level are averaged over about 0.1 eV.", "A label such as O1 counts that element's sites, in the structure's order.", "The formation energy is relative to fcc Sr (ferromagnetic in r²SCAN, unlike the real metal; the moments lower that metal by about 8 meV per Sr atom), fcc Cu, fcc Pt and O₂ molecules.", "Our list of phases has no other structure of this formula, so none was compared.", "Without a U, r²SCAN can turn an insulating oxide or halide with moments into a metal.", "The magnetic orders were compared without spin–orbit coupling, which is strong on Pt, and can change which is lowest.", "r²SCAN can give a metal moments that are too large, or that the real one lacks, and can choose the wrong order."], "caution": "Some of these results are doubtful; see the notes after them.", "structure": {"cell": {"a": 5.43, "c": 8.234}, "sites": [["Sr", "4d", 0, 0.5, 0.25], ["Cu", "2a", 0, 0, 0], ["Pt", "2b", 0, 0, 0.5], ["O", "4e", 0, 0, 0.2588], ["O", "8h", 0.1953, 0.3042, 0]], "relaxed_in": "r²SCAN", "before_relaxation": {"source": "a calculated one from the Alexandria database", "space_group": "I4/m", "cell": {"a": 5.318, "c": 9.019}, "sites": [["Sr", "4d", 0, 0.5, 0.25], ["Cu", "2a", 0, 0, 0], ["Pt", "2b", 0, 0, 0.5], ["O", "4e", 0, 0, 0.2765], ["O", "8h", 0.1714, 0.3135, 0]]}}, "values": {"formation_energy_eV_per_atom": -1.63, "energy_above_hull_meV_per_atom": 60, "cohesive_energy_eV_per_atom": 4.65, "band_gap_eV": 0.0, "states_at_fermi_level_per_eV_per_atom": 0.38, "unenhanced_sommerfeld_coefficient_mJ_per_K2_per_mol_of_atoms": 0.89, "density_g_per_cm3": 7.25, "volume_Å3_per_atom": 12.14, "magnetic_order": "ferromagnetic", "kind_of_order_is_decided_in_this_method": true, "net_moment_μB_per_formula_unit": 3.0, "formation_energy_with_spin_orbit_eV_per_atom": -1.65, "band_gap_with_spin_orbit_eV": 0.0, "states_at_fermi_level_with_spin_orbit_per_eV_per_atom": 0.31, "dimensions_of_bonding": 3, "is_polar": false, "nearest_neighbours_Å": {"Cu–O": 1.96, "Pt–O": 1.97, "Sr–O": 2.55}, "neighbours": {"Sr": "12 O (4 at 2.55, 4 at 2.72 and 4 at 3.11 Å) [distorted SrO₁₂ cuboctahedron]", "Cu": "6 O (4 at 1.96 and 2 at 2.13 Å) [CuO₆ octahedron]", "Pt": "6 O (4 at 1.97 and 2 at 1.99 Å) [PtO₆ octahedron]", "O1": "1 Pt at 1.99 Å, 1 Cu at 2.13 Å (Pt–O–Cu 180°) and 4 Sr at 2.72 Å", "O2": "1 Cu at 1.96 Å, 1 Pt at 1.97 Å (Cu–O–Pt 155°) and 4 Sr (2 at 2.55 and 2 at 3.11 Å)"}, "shortest_distances_of_other_pairs_Å": {"Sr–Cu": 3.41, "Sr–Pt": 3.41, "Sr–Sr": 3.84, "Cu–Pt": 3.84}, "lowest_mixture_of_other_formulas": [{"formula": "Sr2Pt3O9", "space_group": "I23", "share_of_atoms": 0.382, "formation_energy_eV_per_atom": -1.404, "structure_is_by_analogy": true}, {"formula": "SrCu2O4", "space_group": "I4_1/a", "share_of_atoms": 0.35, "formation_energy_eV_per_atom": -1.467, "structure_is_by_analogy": true}, {"formula": "Sr4PtO6", "space_group": "R-3c", "share_of_atoms": 0.2, "formation_energy_eV_per_atom": -2.488, "structure_is_from": "the Materials Project"}, {"formula": "SrO2", "space_group": "C2/c", "share_of_atoms": 0.068, "formation_energy_eV_per_atom": -2.097, "structure_is_from": "OQMD"}], "energy_above_that_mixture_meV_per_atom": 60}, "notes_on_the_results": {"notes": ["Through its 12 O, Sr shares faces with 6 Sr, 4 Cu and 4 Pt, and corners with 12 Sr. Through its 6 O, Cu shares faces with 8 Sr, and corners with 6 Pt. Through its 6 O, Pt shares faces with 8 Sr, and corners with 6 Cu.", "The SrO₂ in the mixture lies 9 meV per atom below a measured form, which is in space group I4/mmm (COD 1010114).", "The Cu ions lie on a symmetry axis and, by a rough count from the net moment, may have their d level partly filled. Uniform strains that split it led to no clearly lower state, but no run started from a Jahn–Teller distortion that alternates from ion to ion. So r²SCAN could have missed a gap that needs such a distortion, or an order of the orbitals or charges."]}, "run_times": {"relaxation_and_ground_state": ["The learned potential PET-MAD, first guess at the structure, which DFT may not use (10 atoms): 9 s on 4 vCPUs (AMD EPYC).", "Our DFT code, r²SCAN single point, 13 runs (10 atoms): from 7 s (245 k-points, light settings) to 17 s (245 k-points, spin-polarised, light settings) on 4 vCPUs (AMD EPYC), summing to 2.7 min.", "Our DFT code, r²SCAN single point, 18 runs (spin-polarised): from 7 s (20 atoms, 128 k-points, light settings) to 3.3 min (40 atoms, 256 k-points) on 16 vCPUs, summing to 9.6 min.", "Our DFT code, r²SCAN relaxation, 3 runs (spin-polarised): from 13 s (10 atoms, 300 k-points, 6 steps) to 3.3 min (40 atoms, 84 k-points, 10 steps) on 16 vCPUs, summing to 3.9 min.", "Our DFT code, r²SCAN single point with band energies, 2 runs (10 atoms, 9×9×9 k-mesh, spin-polarised): 12 s (bands at 7 k-points) and 22 s (bands at 242 k-points) on 16 vCPUs (AMD EPYC).", "Our DFT code, r²SCAN single point with density of states (10 atoms, 6×6×6 k-mesh, 12×12×12 k-mesh for the density of states, spin-polarised): 11 s on 16 vCPUs (AMD EPYC).", "Our DFT code, r²SCAN+SOC single point with density of states (10 atoms, 6×6×6 k-mesh, 12×12×12 k-mesh for the density of states): 33 s on 16 vCPUs (AMD EPYC).", "Together these used 4.1 vCPU-hours."]}}